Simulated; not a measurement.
{"material": "amorphous La₅₃Hf₄₇ oxide", "nominal_atomic_percent": {"Hf": 17.18, "La": 19.38, "O": 63.44}, "how_its_cells_were_made": "The learned potential PET-MAD-S 1.6 cooled 6 melts of about 101 atoms (starting temperature 4200 to 4500 K) at 92 to 99 K/ps, with its pressure corrected to DFT's, to 45% of their starting temperature, and then to 300 K in a few ps. VASP, in r²SCAN+rVV10 without spin, then relaxed each glass's atoms and volume at 0 K. Springs kept the hot anions from pairing. So fast a quench leaves more disorder than a real glass has, and the composition may really crystallise or unmix.", "cell": "Number 3 of 6. One cell's values scatter about the glass's.", "atoms_in_the_cell": {"Hf": 18, "La": 20, "O": 66}, "structure": {"method": "A learned potential's quench, last relaxed in r²SCAN+rVV10 by our DFT code.", "cubic_cell_side_angstrom": 11.638, "positions_angstrom": {"Hf": [[6.93, 5.24, 9.02], [5.93, 4.6, 0.39], [0.6, 9.67, 8.01], [3.39, 2.36, 10.45], [1.42, 8.41, 2.32], [7.47, 2.1, 8.77], [1.14, 2.78, 1.66], [4.89, 1.27, 1.75], [6.25, 10.5, 7.56], [1.04, 11.18, 3.38], [3.18, 2.12, 4.32], [0.65, 6.02, 7.98], [5.81, 7.07, 5.99], [11.52, 8.15, 10.92], [9.61, 10.36, 1.79], [9.79, 1.97, 3.69], [0.56, 3.61, 5.67], [7.73, 7.8, 3.78]], "La": [[2.19, 5.51, 11.2], [0.04, 2.13, 9.14], [9.84, 0.13, 6.33], [8.69, 2.53, 0.47], [1.71, 11.08, 11.49], [6.69, 11.19, 4.27], [6.12, 10.84, 10.92], [8.99, 4.99, 5.77], [4.92, 8.69, 1.86], [11.41, 7.65, 5.18], [6.3, 3.85, 3.58], [3.75, 8.48, 9.15], [8.02, 7.34, 11.55], [3.49, 0.64, 7.54], [8.9, 8.34, 7.75], [3.63, 4.56, 7.11], [3.45, 9.26, 5.38], [10.52, 5.43, 2.36], [9.56, 11.14, 10.07], [2.85, 5.56, 3.62]], "O": [[5.37, 8.61, 7.3], [10.43, 1.61, 10.89], [7.88, 7.49, 5.94], [4.99, 11.03, 5.99], [0.23, 3.99, 7.74], [9.22, 1.38, 8.29], [10.78, 3.0, 2.02], [8.47, 9.63, 3.3], [1.19, 7.83, 7.26], [4.18, 3.87, 4.78], [11.12, 10.14, 0.03], [5.16, 1.52, 3.76], [10.5, 2.5, 5.61], [10.6, 8.93, 9.28], [7.54, 9.93, 9.11], [6.27, 2.63, 1.33], [2.45, 10.18, 1.89], [9.46, 6.85, 3.85], [11.04, 4.91, 4.67], [4.99, 5.15, 2.06], [3.16, 2.22, 2.18], [10.74, 9.53, 6.56], [6.96, 7.55, 1.96], [0.7, 6.8, 3.21], [2.15, 0.96, 9.58], [1.63, 5.35, 6.04], [5.67, 5.8, 7.57], [8.35, 9.87, 0.3], [7.65, 0.99, 10.54], [2.33, 2.45, 6.22], [7.96, 4.92, 0.84], [2.59, 0.19, 4.49], [5.86, 8.66, 4.37], [4.24, 0.86, 11.48], [9.18, 0.66, 2.02], [10.46, 6.45, 7.05], [4.04, 2.76, 8.65], [6.72, 5.85, 4.57], [1.55, 7.72, 0.43], [0.9, 0.73, 1.71], [6.01, 6.1, 10.68], [0.23, 6.35, 9.95], [8.31, 6.56, 9.24], [1.42, 9.32, 4.34], [3.92, 6.79, 5.52], [10.25, 7.32, 0.58], [1.55, 9.27, 9.86], [1.57, 3.01, 11.21], [11.45, 11.52, 8.36], [11.08, 0.37, 4.2], [3.22, 7.73, 2.94], [7.73, 3.87, 7.69], [4.11, 4.05, 11.24], [4.78, 8.87, 11.2], [5.65, 11.06, 1.87], [1.36, 4.8, 1.61], [11.36, 9.65, 2.58], [6.96, 3.57, 10.23], [6.19, 0.91, 7.93], [2.6, 5.83, 8.82], [7.84, 10.43, 6.36], [4.69, 10.61, 9.02], [8.68, 3.69, 3.63], [2.44, 10.2, 7.32], [8.31, 1.09, 4.66], [1.44, 3.1, 3.8]]}}, "density": {"method": "The volume that VASP's r²SCAN+rVV10 gave after the learned potential's quench.", "known_error": "It was 4% from the measured density (root mean square) in 45 oxide glasses and dense films.", "g_per_cm3": 7.42}, "thermal_conductivity": {"method": "Calculated by the harmonic theory of Allen and Feldman, in r²SCAN+rVV10 without spin, by our plane-wave PAW DFT code. That relaxed the cell's atoms again at its volume, to 0.003 eV/Å, and found its force constants by perturbation theory, at 500 eV and Γ. They were interpolated to 4×4×4 wavevectors, with the long-ranged forces of the Born charges. A mode's diffusivity sums its couplings to the others by the heat flux, and we gave that sum's delta function a Gaussian's standard deviation of 0.89 meV, which is four spacings of the lower half of the modes. The modes have Bose–Einstein statistics, and the structure is frozen at every temperature. Anharmonicity, the long free paths of sound waves, any electrons' heat and a film's interfaces are left out.", "known_error": "It usually reads low, and it failed its check on films. For about 55 bulk oxide glasses at room temperature, it gave a median 0.8 of the measured value, and 0.65 to 1.1 for eight in ten. About a quarter of those were measured as diffusivities, which we multiplied by our own heat capacities. For 19 oxide and nitride films the median was 0.8 too, but that range was 0.5 to 1.6, and it predicted the changes between one laboratory's films no better than assuming none. In–Zn and In–Ga–Zn oxides read 0.45 to 0.75, and no oxide of Hf or Zr could be checked. Other temperatures are nearly unchecked, and the cold values can be much lower still, as Si₃N₄'s was at 100 K.", "at_300_k_w_per_m_k": 0.724, "along_x_y_and_z_at_300_k_w_per_m_k": [0.682, 0.73, 0.758], "by_temperature_w_per_m_k": {"100 K": 0.394, "150 K": 0.525, "200 K": 0.617, "250 K": 0.68, "300 K": 0.724, "400 K": 0.776, "500 K": 0.804, "600 K": 0.82}}, "dielectric_response": {"method": "Perturbation theory in r²SCAN+rVV10 by our DFT code, on a shifted 2×2×2 mesh, with the ions' part from the harmonic modes at Γ. One soft mode can dominate that part in a cell.", "known_error": "These weren't themselves checked against measurements. In 356 oxide cells both constants were a median 2% above those of a method in VASP, whose static constant erred by about 25% against measured oxides. That one was 1.6 to 1.8 times too high for five of nine films with much La or Zr, and only 0.4 to 0.6 of the four highest measured constants, those of Nb₂O₅, SrTa₂O₆, LaLuO₃ and a bismuth borate.", "electronic_dielectric_constant": 4.15, "static_dielectric_constant": 21.0, "mean_born_charges_e": {"Hf": 4.77, "La": 4.18, "O": -2.57}}, "run_times": ["r²SCAN+rVV10 relaxation, perturbation theory with a field and Allen–Feldman sums in our DFT code (104 atoms): 941 s on 16 vCPUs (AMD EPYC)."]}